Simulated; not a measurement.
{"formula": "NiGa2VO6", "space_group": "C2/c", "property": "Bader charges", "method": {"name": "r²SCAN+U (U = 2.4 eV on Ni and 1 eV on V), with Bader's analysis of the density", "program": "our DFT code", "known_error": "In our tests on over 100 crystals, our DFT code's and VASP's mean charges of an element differed by 0.01 e in the median, and by about 0.3 e at most, in perchlorates, where our DFT code's match a calculation with all the electrons."}, "notes": ["Sites are numbered by element in the order of the structure's list, and are given only where an element's atoms differ by 0.05 e or more.", "A Bader charge is not an oxidation state: in a salt it's usually smaller, and in an alloy it also counts how the atoms share the space.", "Our own script averages the atoms' charges, and gives any maximum of the density on a bond between two like atoms of a non-metal or metalloid to those atoms.", "The remaining notes are on the crystal's structure and ground state.", "In our tests on oxides, the gap in r²SCAN with a U missed measured ones by 0.5 eV on average, and was about as often too wide as too narrow.", "r²SCAN+U can choose the wrong magnetic order, or give one to a crystal that really has none."], "structure": {"cell": {"a": 9.537, "b": 8.871, "c": 5.123, "beta": 99.75}, "sites": [["Ni", "4e", 0, 0.0873, 0.25], ["Ga", "8f", 0.1907, 0.4075, 0.3054], ["V", "4e", 0, 0.7407, 0.25], ["O", "8f", 0.104, 0.259, 0.0863], ["O", "8f", 0.1133, 0.0935, 0.6308], ["O", "8f", 0.1338, 0.4131, 0.6326]], "relaxed_in": "r²SCAN+U (U = 2.4 eV on Ni and 1 eV on V)", "starting_structure": "a calculated one from the Alexandria database"}, "values": {"mean_charges_e": {"Ni": 1.35, "Ga": 1.95, "V": 2.26, "O": -1.25}, "charges_of_unlike_sites_e": {"O1": -1.19, "O2": -1.27, "O3": -1.29}, "mean_basin_volumes_Å3": {"Ni": 8.7, "Ga": 8.5, "V": 6.9, "O": 12.3}}, "ground_state": {"method": "r²SCAN+U", "program": "our DFT code", "energy_above_hull_meV_per_atom": 45, "magnetic_order": "antiferromagnetic"}, "run_times": {"this_property": ["Our DFT code, r²SCAN+U single point with Bader charges (40 atoms, 112 k-points, spin-polarised): 1.7 min on 16 vCPUs (AMD EPYC)."]}}